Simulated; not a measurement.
{"series": "Ions by the loss of I from GeBr₃₋ₙIₙ, in the gas", "what_changes": "the number of Br ligands that I replaces, n", "about": "These values are gathered from the members' own records, and the series may have further members that aren't given here. A pair of members is compared in the methods that have both. The methods disagree on it if two put it in opposite orders, each by more than any stated margin, and it's otherwise too close to tell if one is within that margin. Signs are counted likewise. A percentage is null where the mean size is within the margin. Agreement between methods doesn't show that they're right.", "quantities": [{"quantity": "the threshold at 0 K of dissociative attachment, with the electron on what is lost, in eV", "methods_and_checks": ["A threshold is the least energy that an electron has to bring for the parts at rest, with no barrier or resonance calculated, and a negative one means that the step gives out energy. Single points in PySCF, in a triple-zeta basis with diffuse functions (quadruple zeta for CCSD(T)), on ωB97X-D3(BJ) structures, with a shared spin–orbit shift and, unless the value is vertical, zero-point energy. A member may never have been made. Each ion has the lowest form that any start reached. Other isomers weren't searched for, and may lie lower. Thresholds of attachment aren't checked against measurements."], "members": [{"member": "e⁻ + GeBr2I → GeBr2 + I⁻", "ωB97M-V": -2.16, "PBE0-D3(BJ)": -1.93, "r²SCAN-D4": -1.93, "B2GP-PLYP-D3(BJ)": -1.98, "CCSD(T)": -2.13}, {"member": "e⁻ + GeBrI2 → GeBrI + I⁻", "ωB97M-V": -2.06, "PBE0-D3(BJ)": -1.83, "r²SCAN-D4": -1.84, "B2GP-PLYP-D3(BJ)": -1.88, "CCSD(T)": -2.03}, {"member": "e⁻ + GeI3 → GeI2 + I⁻", "ωB97M-V": -1.97, "PBE0-D3(BJ)": -1.76, "r²SCAN-D4": -1.77, "B2GP-PLYP-D3(BJ)": -1.8, "CCSD(T)": -1.95}], "agreement": {"margin": 0.05, "all methods": {"on_each_member's_sign": {"agree": 3, "disagree": 0}, "on_each_pair's_order": {"agree": 3, "disagree": 0}}, "PBE0-D3(BJ) against ωB97M-V": {"on_each_member's_sign": {"agree": 3, "disagree": 0}, "on_each_pair's_order": {"agree": 3, "disagree": 0}, "mean_difference": 0.223, "mean_absolute_difference_as_percent_of_the_mean_size": 10.8, "mean_absolute_difference_in_changes_between_members_as_percent_of_their_mean_size": 10.5}, "r²SCAN-D4 against ωB97M-V": {"on_each_member's_sign": {"agree": 3, "disagree": 0}, "on_each_pair's_order": {"agree": 3, "disagree": 0}, "mean_difference": 0.217, "mean_absolute_difference_as_percent_of_the_mean_size": 10.5, "mean_absolute_difference_in_changes_between_members_as_percent_of_their_mean_size": 15.8}, "B2GP-PLYP-D3(BJ) against ωB97M-V": {"on_each_member's_sign": {"agree": 3, "disagree": 0}, "on_each_pair's_order": {"agree": 3, "disagree": 0}, "mean_difference": 0.177, "mean_absolute_difference_as_percent_of_the_mean_size": 8.6, "mean_absolute_difference_in_changes_between_members_as_percent_of_their_mean_size": 5.3}, "CCSD(T) against ωB97M-V": {"on_each_member's_sign": {"agree": 3, "disagree": 0}, "on_each_pair's_order": {"agree": 3, "disagree": 0}, "mean_difference": 0.0267, "mean_absolute_difference_as_percent_of_the_mean_size": 1.3, "mean_absolute_difference_in_changes_between_members_as_percent_of_their_mean_size": 5.3}}}, {"quantity": "the threshold at 0 K of dissociative ionisation, in eV", "methods_and_checks": ["A threshold is the least energy that an electron has to bring for the parts at rest, with no barrier or resonance calculated, and a negative one means that the step gives out energy. Single points in PySCF, in a triple-zeta basis with diffuse functions (quadruple zeta for CCSD(T)), on ωB97X-D3(BJ) structures, with a shared spin–orbit shift and, unless the value is vertical, zero-point energy. A member may never have been made. Each ion has the lowest form that any start reached. Other isomers weren't searched for, and may lie lower. The check that follows covers only the members that are marked as within it. On 16 measured thresholds of dissociative ionisation (of halomethanes, three hydrides and three carbonyls), ωB97M-V is off by a mean of 0.25 eV (2.1%), which passes the limit of 3% that was set beforehand, as do its trends."], "members": [{"member": "e⁻ + GeBr2I → GeBr2⁺ + I + 2 e⁻", "ωB97M-V": 10.4, "PBE0-D3(BJ)": 10.58, "r²SCAN-D4": 10.58, "B2GP-PLYP-D3(BJ)": 10.51, "CCSD(T)": 10.47}, {"member": "e⁻ + GeBrI2 → GeBrI⁺ + I + 2 e⁻", "ωB97M-V": 10.13, "PBE0-D3(BJ)": 10.29, "r²SCAN-D4": 10.28, "B2GP-PLYP-D3(BJ)": 10.22, "CCSD(T)": 10.16}, {"member": "e⁻ + GeI3 → GeI2⁺ (rearranged) + I + 2 e⁻", "note": "GeI2⁺ has 1 new I–I contact at a bonding distance (3.13 Å). So this value isn't comparable with an intact ion's.", "ωB97M-V": 9.86, "PBE0-D3(BJ)": 10.03, "r²SCAN-D4": 10.07, "B2GP-PLYP-D3(BJ)": 9.96, "CCSD(T)": 9.92}], "agreement": {"margin": 0.05, "all methods": {"on_each_member's_sign": {"agree": 3, "disagree": 0}, "on_each_pair's_order": {"agree": 3, "disagree": 0}}, "PBE0-D3(BJ) against ωB97M-V": {"on_each_member's_sign": {"agree": 3, "disagree": 0}, "on_each_pair's_order": {"agree": 3, "disagree": 0}, "mean_difference": 0.17, "mean_absolute_difference_as_percent_of_the_mean_size": 1.7, "mean_absolute_difference_in_changes_between_members_as_percent_of_their_mean_size": 3.7}, "r²SCAN-D4 against ωB97M-V": {"on_each_member's_sign": {"agree": 3, "disagree": 0}, "on_each_pair's_order": {"agree": 3, "disagree": 0}, "mean_difference": 0.18, "mean_absolute_difference_as_percent_of_the_mean_size": 1.8, "mean_absolute_difference_in_changes_between_members_as_percent_of_their_mean_size": 11.1}, "B2GP-PLYP-D3(BJ) against ωB97M-V": {"on_each_member's_sign": {"agree": 3, "disagree": 0}, "on_each_pair's_order": {"agree": 3, "disagree": 0}, "mean_difference": 0.1, "mean_absolute_difference_as_percent_of_the_mean_size": 1.0, "mean_absolute_difference_in_changes_between_members_as_percent_of_their_mean_size": 3.7}, "CCSD(T) against ωB97M-V": {"on_each_member's_sign": {"agree": 3, "disagree": 0}, "on_each_pair's_order": {"agree": 3, "disagree": 0}, "mean_difference": 0.0533, "mean_absolute_difference_as_percent_of_the_mean_size": 0.5, "mean_absolute_difference_in_changes_between_members_as_percent_of_their_mean_size": 7.4}}}, {"quantity": "the threshold at 0 K of dissociative attachment, with the electron on what remains, in eV", "methods_and_checks": ["A threshold is the least energy that an electron has to bring for the parts at rest, with no barrier or resonance calculated, and a negative one means that the step gives out energy. Single points in PySCF, in a triple-zeta basis with diffuse functions (quadruple zeta for CCSD(T)), on ωB97X-D3(BJ) structures, with a shared spin–orbit shift and, unless the value is vertical, zero-point energy. A member may never have been made. Each ion has the lowest form that any start reached. Other isomers weren't searched for, and may lie lower. Thresholds of attachment aren't checked against measurements."], "members": [{"member": "e⁻ + GeBr2I → GeBr2⁻ + I", "ωB97M-V": -0.86, "PBE0-D3(BJ)": -0.61, "r²SCAN-D4": -0.61, "B2GP-PLYP-D3(BJ)": -0.66, "CCSD(T)": -0.83}, {"member": "e⁻ + GeBrI2 → GeBrI⁻ + I", "ωB97M-V": -0.9, "PBE0-D3(BJ)": -0.65, "r²SCAN-D4": -0.66, "B2GP-PLYP-D3(BJ)": -0.69, "CCSD(T)": -0.87}, {"member": "e⁻ + GeI3 → GeI2⁻ + I", "ωB97M-V": -0.95, "PBE0-D3(BJ)": -0.69, "r²SCAN-D4": -0.7, "B2GP-PLYP-D3(BJ)": -0.71, "CCSD(T)": -0.91}], "agreement": {"margin": 0.05, "all methods": {"on_each_member's_sign": {"agree": 3, "disagree": 0}, "on_each_pair's_order": {"agree": 0, "disagree": 0, "too_close_to_tell": 3}}, "PBE0-D3(BJ) against ωB97M-V": {"on_each_member's_sign": {"agree": 3, "disagree": 0}, "on_each_pair's_order": {"agree": 1, "disagree": 0, "too_close_to_tell": 2}, "mean_difference": 0.253, "mean_absolute_difference_as_percent_of_the_mean_size": 28.0, "mean_absolute_difference_in_changes_between_members_as_percent_of_their_mean_size": 11.1}, "r²SCAN-D4 against ωB97M-V": {"on_each_member's_sign": {"agree": 3, "disagree": 0}, "on_each_pair's_order": {"agree": 1, "disagree": 0, "too_close_to_tell": 2}, "mean_difference": 0.247, "mean_absolute_difference_as_percent_of_the_mean_size": 27.3, "mean_absolute_difference_in_changes_between_members_as_percent_of_their_mean_size": 11.1}, "B2GP-PLYP-D3(BJ) against ωB97M-V": {"on_each_member's_sign": {"agree": 3, "disagree": 0}, "on_each_pair's_order": {"agree": 0, "disagree": 0, "too_close_to_tell": 3}, "mean_difference": 0.217, "mean_absolute_difference_as_percent_of_the_mean_size": 24.0, "mean_absolute_difference_in_changes_between_members_as_percent_of_their_mean_size": 44.4}, "CCSD(T) against ωB97M-V": {"on_each_member's_sign": {"agree": 3, "disagree": 0}, "on_each_pair's_order": {"agree": 1, "disagree": 0, "too_close_to_tell": 2}, "mean_difference": 0.0333, "mean_absolute_difference_as_percent_of_the_mean_size": 3.7, "mean_absolute_difference_in_changes_between_members_as_percent_of_their_mean_size": 11.1}}}]}